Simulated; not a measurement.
{"formula": "SrNiGe2", "space_group": "R-3m", "property": "relaxed structure and formation energy", "method": {"name": "r²SCAN", "program": "dft", "known_error": "On alloys and other crystals with few anions or none in our tests, it missed measured formation enthalpies by 0.05 eV per atom and volumes by 1.5% on average. Its competing phases and elements may have used any of our builds. Put on one zero, their energies agreed within 0.13 meV per atom in nine of ten, but about one magnetic run in fifty ended in another state."}, "notes": ["A learned potential took the relaxation's first steps, and DFT finished it. No distortion of lower symmetry was looked for, except any that an order of spins or orbitals brings, so the crystal may be unstable against one.", "The hull is built from a list of measured and predicted phases of these elements, in the same method. Most of those were relaxed by a learned potential and then loosely by DFT, which in a few left the potential's cell as it was.", "In our tests the cohesive energies of 22 transition metals missed by 0.4 eV per atom on average, and a compound carries its elements' errors in proportion.", "The states at the Fermi level are averaged over about 0.1 eV.", "The formation energy is relative to fcc Sr (ferromagnetic in r²SCAN, unlike the real metal; the moments lower that metal by about 8 meV per Sr atom), ferromagnetic fcc Ni and diamond Ge."], "structure": {"cell": {"a": 4.032, "c": 17.232}, "sites": [["Sr", "3a", 0, 0, 0], ["Ni", "3b", 0, 0, 0.5], ["Ge", "6c", 0, 0, 0.2097]], "relaxed_in": "r²SCAN", "before_relaxation": {"source": "a calculated one from the Alexandria database", "space_group": "R-3m", "cell": {"a": 4.061, "c": 17.423}, "sites": [["Sr", "3a", 0, 0, 0], ["Ni", "3b", 0, 0, 0.5], ["Ge", "6c", 0, 0, 0.2109]]}}, "values": {"formation_energy_eV_per_atom": -0.532, "energy_above_hull_meV_per_atom": 16, "cohesive_energy_eV_per_atom": 4.08, "band_gap_eV": 0.0, "states_at_fermi_level_per_eV_per_atom": 0.3, "unenhanced_sommerfeld_coefficient_mJ_per_K2_per_mol_of_atoms": 0.72, "density_g_per_cm3": 5.99, "volume_Å3_per_atom": 20.22, "magnetic_order": "none", "dimensions_of_bonding": 3, "is_polar": false, "nearest_neighbours_Å": {"Ni–Ge": 2.44, "Sr–Ge": 3.16}, "neighbours": {"Sr": "6 Ge at 3.16 Å [2 more Ge at 3.61 Å]", "Ni": "6 Ge at 2.44 Å", "Ge": "3 Ni at 2.44 Å, 3 Ge at 2.76 Å and 3 Sr at 3.16 Å [1 more Sr at 3.61 Å]"}, "shortest_distances_of_other_pairs_Å": {"Sr–Ni": 3.7}, "lowest_mixture_of_other_formulas": [{"formula": "SrNi2Ge2", "space_group": "I4/mmm", "share_of_atoms": 0.625, "formation_energy_eV_per_atom": -0.521, "structure_is_from": "the Materials Project"}, {"formula": "SrGe2", "space_group": "P-3m1", "share_of_atoms": 0.375, "formation_energy_eV_per_atom": -0.572, "structure_is_from": "the Materials Project"}], "energy_above_that_mixture_meV_per_atom": 8}, "notes_on_the_results": {"notes": ["The crystal lies 16 meV per atom above another structure of this formula, one from the Materials Project in space group Cmcm. That structure has a formation energy of −0.547 eV per atom and 19.7 Å³ per atom, and is listed with 8 atoms in its primitive cell. On its own mesh of k-points, that structure's gap is zero in r²SCAN. The Materials Project or the COD lists a sample in that space group.", "No lower state came from starting with parallel spins."]}, "run_times": {"relaxation_and_ground_state": ["The learned potential PET-OMat, first guess at the structure, which DFT may not use (4 atoms): 7 s on 4 vCPUs (AMD EPYC).", "r²SCAN single point, 4 runs (4 atoms): from 6 s (392 k-points, light settings) to 9 s (392 k-points, spin-polarised, light settings) on 4 vCPUs (AMD EPYC), summing to 30 s.", "r²SCAN relaxation (4 atoms, 500 k-points, 6 steps): 17 s on 4 vCPUs (AMD EPYC).", "r²SCAN relaxation (4 atoms, 2,916 k-points, 6 steps): 17 s on 16 vCPUs (AMD EPYC).", "r²SCAN single point with band energies (4 atoms, 675 k-points, bands at 264 k-points): 14 s on 4 vCPUs (AMD EPYC).", "Together these used 9.1 vCPU-minutes."]}}